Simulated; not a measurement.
{"formula": "Na2W2O7", "space_group": "Cmce", "property": "the electronic and static permittivities, Born charges and optical vibrations at Γ", "method": {"name": "the dielectric response, starting from the crystal as relaxed in r²SCAN+D3", "program": "our DFT code", "run_in": "r²SCAN+D3", "as_run": ["Our DFT code calculated the response to a field and the vibrations at Γ by perturbation theory in r²SCAN+D3, for the relaxed crystal."], "by_quantity": ["birefringence: r²SCAN+D3, of the electrons alone, at long wavelengths; in size", "refractive index: r²SCAN+D3, of the electrons alone, at long wavelengths"], "in_general": "Perturbation theory gives the electronic permittivity and, except in most magnets, the Born charges. Where it can't take the ground state's functional, another stands in. Harmonic vibrations give the ions' part. Against measurements, r²SCAN's electronic permittivity was typically 5% off (HSE06's 2%), at worst 31% high or 66% low, and the top frequency 3%. Across 120 crystals, r²SCAN's static permittivity was typically 4% off below 20, and 21% above. Our DFT code gives the electrons' response and force constants. A repeat uses VASP. Our own scripts take slopes where runs give only forces or Berry phases, impose symmetry and sum rules, find the modes, and apply Gonze and Lee's formulas."}, "notes": ["Our DFT code calculated the response to a field and the vibrations at Γ by perturbation theory in r²SCAN+D3, for the relaxed crystal."], "values": {"electronic_permittivity": 3.13, "static_permittivity": 8.5, "refractive_index": 1.768, "birefringence": 0.199, "lowest_optical_vibration_at_Γ_in_cm⁻¹": 33, "highest_vibration_at_Γ_without_the_longitudinal_shift_in_cm⁻¹": 990, "highest_vibration_at_Γ_with_the_longitudinal_shift_in_cm⁻¹": 990}, "structure": {"cell": {"a": 7.201, "b": 11.788, "c": 14.613}, "sites": [["Na", "8d", 0.2523, 0, 0], ["Na", "8f", 0, 0.1709, 0.3437], ["W", "8e", 0.25, 0.4129, 0.25], ["W", "8f", 0, 0.2482, 0.5841], ["O", "8f", 0, 0.122, 0.0264], ["O", "8f", 0, 0.1255, 0.7819], ["O", "8f", 0, 0.1389, 0.5013], ["O", "16g", 0.2014, 0.0058, 0.3394], ["O", "16g", 0.203, 0.2349, 0.6554]], "relaxed_in": "r²SCAN+D3", "starting_structure": "a measured one from the Crystallography Open Database"}, "notes_on_the_results": {"notes": ["Electronic permittivity ε∞, with the ions held: 3.51 along a, 2.81 along b and 3.06 along c, with a mean of 3.13. Well below the gap and above the vibrations, the mean gives a refractive index of 1.768, and the birefringence is 0.199.", "Born charges in e, as means over directions, with their range over an element's sites: Na +1.24 to +1.26, W +3.64 to +5.70, O −2.60 to −1.40.", "Static permittivity, with the ions free and the cell held: 12.4 along a, 5.68 along b and 7.44 along c, with a mean of 8.51. Of the 5.38 that the ions add to the mean, 0.88 comes from the vibration at 259 cm⁻¹ (kinetic energy 89% O), 0.74 from that at 604 cm⁻¹ (97% O) and 0.59 from that at 155 cm⁻¹ (41% O, 31% Na and 28% W). The lowest vibration that adds 0.1 or more is at 77 cm⁻¹ (67% W and 25% O), and adds 0.20. The polar vibrations' mean frequency, weighted by what each adds and taken over inverse squares, is 185 cm⁻¹. That leaves out those under 77 cm⁻¹, which together add only 0.03.", "Optical vibrations at Γ, without the longitudinal shift, run from 33 to 990 cm⁻¹, and number 129. The lowest one's kinetic energy is 76% W and 20% O, and the highest one's 97% O. With the field that a long polar wave brings, the polar vibrations reach 988 cm⁻¹ at most, so the highest frequency is still the 990 of one that isn't polar."]}, "run_times": {"this_calculation": ["Our DFT code, r²SCAN+D3 DFPT Γ-point phonons, permittivity and Born charges with their ground state (44 atoms, 16 k-points): 20 min on 16 vCPUs (AMD EPYC)."]}}